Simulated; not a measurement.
{"formula": "YZr5Ru6", "space_group": "Cmmm", "property": "relaxed structure and formation energy", "method": {"name": "r²SCAN", "program": "dft", "known_error": "On alloys and other crystals with few anions or none in our tests, it missed measured formation enthalpies by 0.05 eV per atom and volumes by 1.5% on average. Its competing phases and elements may have used any of our builds. Put on one zero, their energies agreed within 0.13 meV per atom in nine of ten, but about one magnetic run in fifty ended in another state."}, "notes": ["A learned potential took the relaxation's first steps, and DFT finished it. No distortion of lower symmetry was looked for, except any that an order of spins or orbitals brings, so the crystal may be unstable against one.", "The hull is built from a list of measured and predicted phases of these elements, in the same method. Most of those were relaxed by a learned potential and then loosely by DFT, which in a few left the potential's cell as it was.", "In our tests the cohesive energies of 22 transition metals missed by 0.4 eV per atom on average, and a compound carries its elements' errors in proportion.", "The states at the Fermi level are averaged over about 0.1 eV.", "A label such as Zr1 counts that element's sites, in the structure's order.", "The formation energy is relative to hcp Y (ferromagnetic in r²SCAN, unlike the real metal; the moments lower that metal by about 40 meV per Y atom), ω-Zr (lower in r²SCAN than its usual form) and hcp Ru.", "Our list of phases has no other structure of this formula, so none was compared."], "structure": {"cell": {"a": 4.639, "b": 13.924, "c": 6.562}, "sites": [["Y", "2a", 0, 0, 0], ["Zr", "2d", 0, 0, 0.5], ["Zr", "4i", 0, 0.3326, 0], ["Zr", "4j", 0, 0.3333, 0.5], ["Ru", "4l", 0, 0.5, 0.2587], ["Ru", "8n", 0, 0.1701, 0.2537]], "relaxed_in": "r²SCAN", "before_relaxation": {"source": "a calculated one from the Alexandria database", "space_group": "Cmmm", "cell": {"a": 4.657, "b": 14.015, "c": 6.596}, "sites": [["Y", "2a", 0, 0, 0], ["Zr", "2d", 0, 0, 0.5], ["Zr", "4i", 0, 0.3327, 0], ["Zr", "4j", 0, 0.3334, 0.5], ["Ru", "4l", 0, 0.5, 0.2582], ["Ru", "8n", 0, 0.1699, 0.2536]]}}, "values": {"formation_energy_eV_per_atom": -0.661, "energy_above_hull_meV_per_atom": 11, "cohesive_energy_eV_per_atom": 6.52, "band_gap_eV": 0.0, "states_at_fermi_level_per_eV_per_atom": 0.24, "unenhanced_sommerfeld_coefficient_mJ_per_K2_per_mol_of_atoms": 0.58, "density_g_per_cm3": 9.02, "volume_Å3_per_atom": 17.66, "magnetic_order": "none", "dimensions_of_bonding": 3, "is_polar": false, "nearest_neighbours_Å": {"Zr–Ru": 2.79, "Y–Ru": 2.87}, "neighbours": {"Y": "8 Ru (4 at 2.87 and 4 at 2.89 Å) and 6 Zr (2 at 3.28 and 4 at 3.29 Å)", "Zr1": "8 Ru (4 at 2.81 and 4 at 2.87 Å), 2 Y at 3.28 Å and 4 Zr at 3.28 Å", "Zr2": "8 Ru (2 at 2.81, 4 at 2.86 and 2 at 2.88 Å), 4 Zr (2 at 3.27 and 2 at 3.28 Å) and 2 Y at 3.29 Å", "Zr3": "8 Ru (2 at 2.79, 2 at 2.81 and 4 at 2.83 Å) and 6 Zr at 3.28 Å", "Ru1": "6 Zr (4 at 2.81 and 2 at 2.88 Å), 2 Y at 2.87 Å and 6 Ru (1 at 3.17, 4 at 3.31 and 1 at 3.39 Å)", "Ru2": "7 Zr at 2.79 to 2.87 Å, 1 Y at 2.89 Å and 6 Ru at 3.21 to 3.33 Å"}, "lowest_mixture_of_other_formulas": [{"formula": "YZr4Ru5", "space_group": "P4/mmm", "share_of_atoms": 0.833, "formation_energy_eV_per_atom": -0.663, "structure_is_from": "OQMD"}, {"formula": "ZrRu", "space_group": "Pm-3m", "share_of_atoms": 0.167, "formation_energy_eV_per_atom": -0.72, "structure_is_from": "the Materials Project"}], "energy_above_that_mixture_meV_per_atom": 11}, "notes_on_the_results": {"notes": ["No lower state came from starting with parallel spins."]}, "run_times": {"relaxation_and_ground_state": ["The learned potential PET-MAD, first guess at the structure, which DFT may not use (12 atoms): 10 s on 4 vCPUs (Intel Xeon).", "r²SCAN single point, 4 runs (12 atoms): from 20 s (144 k-points, light settings) to 40 s (144 k-points, spin-polarised, light settings) on 4 vCPUs (Intel Xeon), summing to 2.1 min.", "r²SCAN single point (12 atoms, 432 k-points): 17 s on 16 vCPUs (Intel Xeon).", "r²SCAN relaxation, 2 runs (12 atoms): 18 s (200 k-points, 5 steps) and 18 s (432 k-points, 4 steps) on 16 vCPUs.", "r²SCAN single point with band energies (12 atoms, 192 k-points, bands at 188 k-points): 7 s on 16 vCPUs (AMD EPYC).", "Together these used 25 vCPU-minutes."]}}